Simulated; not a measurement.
{"formula": "Sc2Ni9Cu", "space_group": "P4/mmm", "property": "optical response and colour of a metal", "method": {"name": "r²SCAN", "program": "dft", "known_error": "In our tests on 21 metals, its reflectance near 633 nm missed the measured one by 4 percentage points in the median, but by 19 to 28 in copper, TiN and AuAl₂, and in an earlier test by 38 in VN."}, "notes": ["The spectrum is that of independent particles, without local fields or spin–orbit coupling. The free electrons' damping isn't calculated, but taken as 0.1 eV. The transitions between bands are smeared by 0.1 eV, and their lifetimes, which would smooth peaks and dips, are left out.", "A reflectance is a flat surface's at normal incidence, and the colour is that of its mirror reflection in daylight. They and ε are means over polarisations. The film is free-standing and has that mean ε, and the sunlight is AM1.5G. The sphere is far smaller than the wavelength, and a value for a range is a mean over photon energy.", "These are the figures of the magnetic order that is given, and can change much with that order. The plasma energy and colour can be far off if the moments are false.", "The lowest plasmon is taken as the first energy at which ε₁ rises through zero with an ε₂ under 2, or under 5 if that zero is sharp. The strongest peak of energy loss can lie far higher. Over 8 eV ε₁ often grazes zero, so the plasmon can be many eV wide, and another zero could have counted. Its energy hasn't been tested against measurement.", "The remaining notes are on the crystal's structure and ground state.", "r²SCAN can give a metal moments that are too large, or that the real one lacks, and can choose the wrong order."], "structure": {"cell": {"a": 3.632, "c": 10.775}, "sites": [["Sc", "2g", 0, 0, 0.3273], ["Ni", "1c", 0.5, 0.5, 0], ["Ni", "2e", 0, 0.5, 0.5], ["Ni", "2h", 0.5, 0.5, 0.3288], ["Ni", "4i", 0, 0.5, 0.1543], ["Cu", "1a", 0, 0, 0]], "relaxed_in": "r²SCAN", "starting_structure": "a calculated one from the Alexandria database"}, "values": {"unscreened_plasma_energy_of_free_electrons_eV": 3.7, "least_unscreened_plasma_energy_over_polarisations_eV": 2.62, "polarisation_of_plasmon_and_onset": "across c", "lowest_plasmon_eV": 10.86, "interband_onset_eV": null, "reflectance_percent": {"450 nm": 57, "550 nm": 58, "633 nm": 63, "650 nm": 64}, "permittivity_at_633_nm": {"ε1": -6.9, "ε2": 26}, "interband_ε2": {"0.5 eV": 71, "0.75 eV": 50, "1 eV": 35, "1.25 eV": 38, "1.5 eV": 37, "2 eV": 24, "3 eV": 15, "5 eV": 8.4}, "plasmonic_quality_−ε1/ε2_at_633_nm": 0.27, "colour_CIELAB": {"L*": 81, "a*": 3, "b*": 2, "C*": 3}, "sunlight_absorbed_by_an_opaque_piece_percent": 38, "daylight_through_a_10_nm_film_percent": 20, "width_of_hyperbolic_range_eV": 0.0, "absorption_of_a_small_sphere_in_water_um2_per_um3": {"400 to 700 nm": 14, "700 to 1350 nm": 3.9}, "mean_interband_ε2_from_800_to_2500_nm": 44}, "ground_state": {"method": "r²SCAN", "program": "dft", "energy_above_hull_meV_per_atom": 67, "magnetic_order": "ferromagnetic"}, "notes_on_the_results": {"notes": ["The free electrons' plasma energy is 3.70 eV (4.1 across c and 2.6 along c). The plasmon is given for light polarised across c, where the crystal conducts best. That polarisation's ε₁ first rises through zero at 1.03 eV, but with an ε₂ of 35 that is too damped to count as a plasmon. The lowest zero that is sharp, or has little loss, is the plasmon at 10.86 eV.", "For light polarised across c, the ε₂ of the transitions between bands is already over 1 at 0.3 eV, the lowest energy that is looked at, so no onset is given. A clear window, in which it stays under 1 just above the plasmon, is looked for only where the plasmon lies under 5 eV.", "At 633 nm, depending on the polarisation, it reflects 62% across c and 66% along c, a contrast of 4 points.", "The absorption of a small sphere of it in water has no strong, clear peak between 0.5 and 5 eV, but rises to 64 μm² per μm³ by 5 eV. The sphere's plasmon needs ε₁ near −3.5 and a small ε₂.", "From 0.31 eV to 0.65 eV, ε₁ is negative for one polarisation and positive for another, and that is the widest of several such stretches. But to count as hyperbolic it has to be larger in size than ε₂ in both, and no such range is 0.05 eV wide. Within that stretch it comes nearest at 0.48 eV, where ε is −61 + 77i across c and 31 + 97i along c."]}, "run_times": {"this_property": ["r²SCAN single point with independent-particle optics (12 atoms, 588 k-points, 147-point k-mesh for the optics, 206 bands, k·p interpolation between the k-points, spin-polarised): 64 s on 16 vCPUs (AMD EPYC)."]}}